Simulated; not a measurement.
{"formula": "TlDyTe2", "space_group": "R-3m", "property": "band gap under pressure", "method": {"name": "r²SCAN+rVV10, from cells of slightly less and more volume with the shape and atoms relaxed, at 0 K", "program": "our DFT code", "known_error": "In our tests of r²SCAN on nine mostly stiff crystals without moments, the gap's dE/d ln V was on average 1.0 eV from the measured one and its dE/dP 7 meV per GPa, though a soft crystal's error per GPa can be many times that; none of those tests used our PAW files with 4f in the core."}, "notes": ["With 4f held in the core, the band edges are those of the other electrons, and the real crystal may have a 4f level between them.", "The slopes leave out spin–orbit coupling, which can change them.", "The remaining notes are on the crystal's structure and ground state.", "Dy is calculated as trivalent, with its 4f electrons held in the core, so their moment and levels are left out. Its PAW file is pslibrary's, regenerated with an added f projector that was set by agreement with VASP.", "Without spin–orbit coupling, a narrow gap in r²SCAN+rVV10 of a compound of Sb, Te, Hg or Tl can be too wide as well as too narrow.", "With spin–orbit coupling a gap in r²SCAN+rVV10 is usually too narrow, so it needn't be nearer the real one than the gap without.", "The ground state's values with spin–orbit coupling are our DFT code's without it, plus the changes that VASP finds in r²SCAN, since our DFT code can't add it with our PAW files that hold 4f electrons in the core."], "caution": "The crystal's structure or ground state is in some doubt; see the notes after the results.", "values": {"gap_slope_with_pressure_meV_per_GPa": -151, "gap_slope_with_log_volume_eV": 5.53, "least_direct_gap_slope_with_log_volume_eV": 3.82, "hydrostatic_bulk_modulus_GPa": 36.6}, "structure": {"cell": {"a": 4.399, "c": 24.271}, "sites": [["Tl", "3a", 0, 0, 0], ["Dy", "3b", 0, 0, 0.5], ["Te", "6c", 0, 0, 0.2384]], "relaxed_in": "r²SCAN+rVV10", "starting_structure": "a calculated one from the Materials Project"}, "ground_state": {"method": "r²SCAN+rVV10", "program": "our DFT code", "energy_above_hull_meV_per_atom": 0, "band_gap_eV": 0.73, "band_gap_with_spin_orbit_eV": 0.61, "magnetic_order_without_4f_moments": "none"}, "repeats": [{"of": "a calculation under pressure", "report": ["This is VASP's calculation of the response to pressure, in r²SCAN+rVV10, after the crystal was relaxed again.", "Under pressure: with 2% less and more volume (steps of 0.02 in ln V), and the shape and atoms relaxed, the pressure changes by +0.73 and −0.72 GPa, which is a bulk modulus of 36.3 GPa.", "The r²SCAN+rVV10 gap changes by −113 meV when squeezed and by +105 meV when stretched, so dE/d ln V is 5.45 eV and dE/dP is −150.0 meV per GPa.", "The least direct gap changes by −78 meV when squeezed and by +73 meV when stretched, so its dE/d ln V is 3.76 eV and its dE/dP is −103.6 meV per GPa.", "To allow for noise, this repeat takes a kink 1.5 times as large as a first run would. It may leave a strained cell's shape less fully relaxed, and doesn't refine its search for the band edges.", "The f projector that our DFT code uses for Dy was set by agreement with VASP, so the two codes aren't wholly independent here."], "run_times": {"this_calculation": ["The learned potential PET-OMat, finite-difference Hessian to precondition DFT's relaxation, 4 runs (4 atoms): 7 to 9 s each on 4 vCPUs (Intel Xeon), summing to 33 s."]}}], "notes_on_the_results": {"notes": ["With 2% less and more volume (steps of 0.02 in ln V), and the shape and atoms relaxed, the pressure changes by +0.76 and −0.70 GPa, which is a bulk modulus of 36.6 GPa. Each 1% of volume changes a by 0.34% and c by 0.32%.", "The r²SCAN+rVV10 gap changes by −114 meV when squeezed and by +108 meV when stretched, so dE/d ln V is 5.53 eV and dE/dP is −151.3 meV per GPa.", "The least direct gap changes by −79 meV when squeezed and by +74 meV when stretched, so its dE/d ln V is 3.82 eV and its dE/dP is −104.5 meV per GPa.", "The remaining notes are on the crystal's structure and ground state.", "The ground state's band edges weren't searched for again with spin–orbit coupling, so its gap with that may be too wide."]}, "run_times": {"this_property": ["Our DFT code, r²SCAN+rVV10 relaxation in a fixed cell, 5 runs (4 atoms, 338 k-points): from 8 s (1 step) to 27 s (3 steps) on 4 vCPUs (AMD EPYC), summing to 84 s.", "Our DFT code, r²SCAN+rVV10 single point with band energies, 3 runs (4 atoms, 196 k-points, bands at 40 k-points): 9 to 14 s each on 4 vCPUs (AMD EPYC), summing to 34 s.", "Together these used 7.9 vCPU-minutes."]}}